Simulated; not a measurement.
{"formula": "Na3BP2", "space_group": "P2_1/c", "property": "orbital make-up of the electronic states", "method": {"name": "r²SCAN, with Löwdin's projections of the states", "program": "our DFT code", "known_error": "In our tests on 61 crystals, our DFT code and VASP agreed within 0.05 eV on a centre and 1 point on a share nine times in ten, but another choice of orbitals often changes a share by 10 to 60% of itself, and typically moves a centre by 0.1 eV, or by 0.3 for an early metal's d and 0.7 for a metal's p."}, "notes": ["Our DFT code projects the states on free atoms' orbitals, made orthogonal by Löwdin's method, and our own script averages over energy, so counts and shares are approximate.", "A shell's centre is the mean energy of the middle 80% of its filled states, over all its element's atoms, and its marks are the means around their 10% and 90% points. Its count includes its share of the bonds, so a formally empty shell has one too.", "Energies are from the valence-band top, and states are counted down to −17 eV. A shell may have gaps between its marks, so its centre is a mean and needn't be a level. Weight in a distant band can pull a mark far out, and the centre too.", "The shares of the highest filled and the lowest empty state are means over any states that are degenerate with them. Those within 0.3 eV can differ, since a flatter band nearby can outweigh that state.", "The rest of the states lies in shells that aren't named, such as most elements' outer s, or in no orbital, as between the atoms. Most metals' empty p shells aren't projected on, so their neighbours' counts and shares take in part of that weight.", "The remaining notes are on the crystal's structure and ground state.", "The gap in r²SCAN is typically 20 to 30% too narrow, by our tests."], "structure": {"cell": {"a": 6.97, "b": 9.227, "c": 9.112, "beta": 110.91}, "sites": [["Na", "4e", 0.2226, 0.0258, 0.3898], ["Na", "4e", 0.2417, 0.0676, 0.9761], ["Na", "4e", 0.2628, 0.7144, 0.1823], ["B", "4e", 0.226, 0.1715, 0.6821], ["P", "4e", 0.002, 0.7241, 0.3644], ["P", "4e", 0.4475, 0.0605, 0.732]], "relaxed_in": "r²SCAN", "starting_structure": "a measured one from the Crystallography Open Database"}, "values": {"filled_shells": {"B 2p": {"electrons_per_atom": 2.5, "centre_eV": null, "lower_mark_eV": null, "upper_mark_eV": -2.0}, "P 3p": {"electrons_per_atom": 4.2, "centre_eV": -1.89, "lower_mark_eV": -4.2, "upper_mark_eV": -0.4}}, "shares_within_0.3_eV_of_the_valence_band_top_percent": {"P 3p": 96, "B 2p": 1, "the rest": 3}, "shares_within_0.3_eV_of_the_conduction_band_bottom_percent": {"B 2p": 42, "P 3p": 21, "the rest": 37}, "shares_of_the_highest_filled_state_percent": {"P 3p": 97, "the rest": 3}, "shares_of_the_lowest_empty_state_percent": {"B 2p": 40, "P 3p": 22, "the rest": 38}}, "ground_state": {"method": "r²SCAN", "program": "our DFT code", "energy_above_hull_meV_per_atom": 6, "magnetic_order": "none"}, "notes_on_the_results": {"notes": ["Part of B 2p lies far down, among the s bands, which pull its lower mark down to −9.8 eV, and can pull its centre too, which comes out at −4.02 eV, so neither is given as a value.", "The remaining notes are on the crystal's structure and ground state.", "An estimate puts this formula's other structure higher. It rests on a stored DFT result in our DFT code's r²SCAN+rVV10, shifted by a fit to the scale of our DFT code's r²SCAN. Only the shift depends on a structure that a learned potential relaxed."]}, "run_times": {"this_property": ["Our DFT code, r²SCAN single point with density of states (24 atoms, 36 k-points, 378-point k-mesh for the density of states): 38 s on 16 vCPUs (AMD EPYC)."]}}